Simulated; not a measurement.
{"material": "amorphous As₁₉Se₈₁", "family": "selector and phase-change alloys", "design": {"base": "Se", "second": "As", "second_percent": 19, "third": null, "third_percent": 0, "fourth": null, "fourth_percent": 0}, "nominal_atomic_percent": {"As": 19.0, "Se": 81.0}, "method": "One cell of this glass, which learned potentials quenched from the melt and DFT then relaxed. One cell's values scatter about the glass's. The melts were cooled under a load, which was chosen to bring six trial glasses near their measured densities. So fast a quench leaves more disorder than a real glass has, and the composition may really crystallise or unmix. VASP then calculated the cells in r²SCAN+rVV10 at one k-point, without spin. A cell counts as relaxed if no force is over 0.15 eV/Å. A learned potential proposes how the ions follow a strain or a field, and directions in which it slides are pinned. That can leave one cell's modulus a fifth too high. The moduli are Voigt's averages, an upper bound. Neighbours are counted within 0.4 Å of the sum of their covalent radii but not across four-membered rings, and their means are over the atoms. The mean bond length averages each kind of bond's median. The formation energy is from the elements' crystals and molecules, whose runs had their own cutoff and k-meshes, with no correction. The electrons' responses are plain r²SCAN's. The spectrum is of independent electrons on a finer mesh, with the empty bands raised by HSE06's shift. Tauc's line is fitted where α is 100,000 to 400,000 per cm. The index is at 1550 nm, from that spectrum alone. The index leaves out the defects' absorption, below the Tauc gap or under 0.25 eV in r²SCAN. A nearly gapless cell's index can be a fifth from the others'.", "check_against_measurements": {"summary": "Against measurements on chalcogenide films and glasses, this method's mean error, and its root-mean-square error in a change, were: density 3% low and 4% (32 cases, and 1 with no value); Young's modulus 14% low and 20% (32 cases); index 7% high and 11% (18 cases); dielectric constant κ 4% high and 24% (8 cases, and 2 with no value); Tauc gap 22% low and 29% (27 cases). Over amorphous materials of all sorts, they were 1% high and 2% for 50 bond lengths, and 1% high and 13% for 53 coordination numbers. Between like materials the Tauc gap did no better than predicting no change. There were too few cases to judge dielectric constant κ. No formation energy or thermal conductivity was compared.", "properties": {"density": {"bar": "met", "least_change_taken_as_resolved": "10%"}, "Young's modulus": {"bar": "missed, with an error in a change of 20%, against a bar of 13% and 44% for predicting no change", "least_change_taken_as_resolved": "22%"}, "refractive index": {"bar": "missed, with an error in a change of 11%, against a bar of 3.5% and 22% for predicting no change", "least_change_taken_as_resolved": "13%"}, "mean bond length": {"bar": "missed, with an error in a change of 2.7% among films, against a bar of 2% and 22% for predicting no change", "least_change_taken_as_resolved": "4%"}, "mean coordination number": {"bar": "missed, with an error in a change of 13% (15% among films), against a bar of 10% and 69% for predicting no change", "least_change_taken_as_resolved": "17%"}}, "failed": {"Tauc gap, between like materials": "an error in a change of 29%, against a bar of 9% and 24% for predicting no change"}}, "atoms_in_the_cell": {"As": 18, "Se": 79}, "density_g_per_cm3": 4.371, "youngs_modulus_gpa": 12.551, "mean_coordination": 2.227, "mean_bond_length_angstrom": 2.393, "formation_energy_ev_per_atom": 0.028, "static_dielectric_constant": 10.963, "refractive_index": 2.793, "tauc_gap_ev": 1.456, "bulk_modulus_gpa": 12.96, "shear_modulus_gpa": 4.688, "electronic_dielectric_constant": 7.677, "hse06_gap_between_levels_at_gamma_ev": 1.226, "failures": [], "structure_from_the_learned_potential": {"cubic_cell_side_angstrom": 14.304, "positions_angstrom": {"As": [[9.946, 2.048, 2.928], [9.699, 3.507, 7.045], [5.379, 12.168, 5.291], [0.326, 0.411, 5.006], [12.814, 13.436, 9.666], [6.63, 7.6, 1.831], [9.667, 7.933, 5.3], [4.289, 12.053, 0.086], [5.238, 7.775, 8.575], [12.651, 11.647, 6.66], [4.869, 9.193, 3.983], [11.156, 13.383, 13.047], [2.435, 10.558, 7.37], [7.776, 0.194, 5.754], [1.212, 8.626, 14.119], [0.709, 1.694, 10.916], [12.678, 7.157, 1.197], [4.6, 2.608, 8.856]], "Se": [[2.64, 4.095, 2.731], [11.666, 6.273, 12.191], [10.897, 4.997, 8.537], [3.147, 11.41, 2.07], [6.399, 12.599, 1.138], [10.55, 5.716, 4.837], [12.853, 4.465, 7.403], [13.343, 9.336, 13.581], [8.138, 4.546, 0.416], [8.854, 8.434, 10.219], [14.162, 7.448, 9.542], [0.735, 6.926, 1.541], [9.629, 14.0, 2.451], [11.942, 4.923, 2.114], [0.388, 10.769, 11.403], [9.192, 12.977, 4.523], [5.731, 0.115, 4.507], [12.787, 5.971, 5.528], [5.884, 7.474, 5.394], [10.538, 10.662, 7.202], [2.572, 2.299, 7.553], [2.859, 4.328, 6.426], [3.203, 12.63, 6.428], [12.612, 1.374, 10.56], [4.782, 3.551, 13.63], [10.325, 9.04, 3.246], [1.631, 9.536, 5.286], [9.278, 10.731, 10.539], [7.179, 3.413, 10.76], [9.435, 1.54, 8.516], [11.978, 13.85, 7.427], [12.293, 12.053, 4.322], [10.132, 11.45, 14.057], [7.695, 0.868, 13.132], [0.705, 4.132, 10.8], [1.897, 7.374, 8.366], [0.72, 13.398, 8.697], [12.621, 8.51, 3.17], [1.628, 7.277, 6.045], [4.692, 8.094, 10.864], [13.523, 9.691, 9.666], [7.462, 4.446, 7.203], [5.459, 0.492, 8.132], [12.785, 3.704, 0.321], [8.117, 2.475, 4.319], [5.209, 10.357, 11.38], [6.573, 14.226, 10.113], [1.091, 10.741, 1.012], [4.876, 9.825, 13.679], [3.675, 5.396, 12.666], [7.625, 8.355, 8.228], [4.155, 4.072, 4.469], [4.643, 14.097, 11.404], [9.936, 1.033, 13.899], [0.464, 13.688, 13.752], [0.214, 12.59, 3.87], [6.402, 0.619, 0.746], [12.683, 13.696, 0.569], [8.292, 11.257, 12.595], [2.009, 12.221, 10.289], [11.477, 8.508, 6.769], [0.946, 1.634, 13.326], [9.996, 7.497, 13.433], [13.605, 1.978, 3.522], [11.254, 4.096, 12.858], [1.364, 4.994, 12.907], [7.465, 5.314, 9.395], [8.126, 6.211, 13.001], [2.447, 1.777, 2.11], [11.566, 2.115, 4.72], [2.575, 0.698, 4.152], [7.191, 6.291, 3.821], [4.773, 9.95, 7.648], [6.912, 9.802, 2.836], [4.254, 7.684, 2.184], [5.905, 4.519, 1.176], [3.82, 2.002, 11.086], [9.333, 2.478, 10.641], [7.077, 12.244, 6.923]]}}, "structure_relaxed_by_dft": {"cubic_cell_side_angstrom": 14.232, "positions_angstrom": {"As": [[9.785, 2.178, 2.678], [9.624, 3.481, 7.018], [5.378, 11.962, 5.311], [0.157, 0.772, 4.788], [12.706, 13.506, 9.604], [6.829, 7.511, 1.852], [9.631, 8.073, 5.293], [4.151, 11.978, 14.087], [5.16, 7.661, 8.419], [12.65, 11.677, 6.606], [4.848, 9.257, 3.768], [10.981, 13.194, 12.96], [2.335, 10.384, 7.327], [7.631, 0.322, 5.665], [1.635, 8.3, 0.269], [0.678, 1.65, 11.081], [13.08, 7.411, 1.777], [4.182, 2.328, 9.348]], "Se": [[3.343, 4.177, 3.198], [11.247, 6.494, 11.655], [10.803, 5.013, 8.48], [3.098, 11.421, 1.956], [6.245, 12.474, 0.939], [10.403, 5.826, 4.747], [12.734, 4.468, 7.305], [13.523, 8.114, 13.769], [8.218, 4.506, 0.119], [8.73, 8.408, 9.946], [13.966, 7.323, 9.577], [1.133, 6.816, 2.188], [9.514, 14.014, 2.393], [11.772, 5.363, 1.78], [0.125, 10.655, 11.404], [9.362, 13.246, 4.603], [5.706, 14.132, 4.281], [12.646, 6.015, 5.451], [5.645, 7.528, 5.318], [10.563, 10.694, 7.199], [2.289, 2.026, 7.806], [2.867, 4.099, 6.853], [3.111, 12.444, 6.387], [12.564, 1.555, 10.414], [4.795, 3.314, 13.814], [10.199, 9.263, 3.156], [1.907, 9.244, 5.212], [9.095, 10.72, 10.34], [6.97, 3.47, 10.679], [9.398, 1.551, 8.582], [11.984, 13.904, 7.307], [12.234, 12.065, 4.212], [9.814, 11.335, 13.942], [7.64, 0.91, 12.992], [0.91, 4.08, 10.779], [1.799, 7.27, 8.426], [0.747, 13.286, 8.801], [12.505, 9.484, 3.173], [1.59, 7.045, 6.104], [4.982, 7.764, 10.81], [13.171, 9.514, 9.717], [7.377, 4.383, 7.098], [5.402, 0.636, 8.14], [12.783, 4.178, 0.056], [7.993, 2.547, 4.183], [4.699, 10.106, 11.076], [6.762, 14.123, 9.872], [1.097, 10.522, 1.102], [4.657, 9.696, 13.463], [3.966, 5.166, 12.589], [7.543, 8.326, 7.946], [4.476, 3.71, 5.147], [4.937, 13.251, 11.057], [9.87, 0.976, 13.792], [0.408, 13.601, 13.718], [0.179, 12.839, 3.708], [6.313, 0.572, 0.652], [12.546, 13.446, 0.552], [8.048, 11.278, 12.358], [1.871, 11.822, 10.358], [11.512, 8.538, 6.686], [0.739, 1.687, 13.499], [9.769, 7.62, 13.161], [13.56, 2.344, 3.188], [11.239, 4.332, 12.491], [1.626, 5.027, 12.8], [7.342, 5.316, 9.278], [7.873, 6.331, 12.832], [2.83, 1.993, 2.255], [11.492, 2.451, 4.371], [2.536, 0.734, 4.161], [7.123, 6.279, 3.942], [4.667, 9.948, 7.866], [7.01, 9.748, 2.751], [4.421, 7.594, 1.985], [6.138, 4.381, 1.222], [3.844, 1.09, 11.43], [9.152, 2.58, 10.66], [7.046, 12.199, 6.908]]}}, "run_times": ["melt and quench on a learned NEP in LAMMPS, and an anneal on PET-MAD-S 1.6, 6 runs (97 to 104 atoms): 730 to 1,143 s each on 4 vCPUs (AMD EPYC, Intel Xeon).", "r²SCAN+rVV10 relaxation in VASP, 6 runs (97 to 104 atoms): 579 to 2,562 s each on 16 vCPUs (AMD EPYC, Intel Xeon).", "r²SCAN response to a field in VASP, with no result: 133 s on 16 vCPUs (AMD EPYC).", "r²SCAN+rVV10 elastic constants in VASP, 6 runs (97 to 104 atoms): 754 to 1,351 s each on 16 vCPUs (AMD EPYC, Intel Xeon).", "HSE06 levels in VASP, 4 runs (97 to 104 atoms): 149 to 448 s each on 16 vCPUs (AMD EPYC, Intel Xeon).", "r²SCAN optical spectrum in VASP, 4 runs (97 to 104 atoms): 390 to 677 s each on 16 vCPUs (AMD EPYC, Intel Xeon).", "r²SCAN response to a field in VASP, 3 runs (97 to 103 atoms): 2,154 to 2,893 s each on 16 vCPUs (AMD EPYC).", "r²SCAN+rVV10 force constants in VASP, 2 runs (97 to 103 atoms): 722 to 818 s each on 16 vCPUs (AMD EPYC)."]}